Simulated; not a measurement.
{"formula": "Zr3Co", "space_group": "Cmcm", "property": "electron–phonon coupling and superconductivity", "method": {"name": "An attempt at harmonic phonons and their coupling to the electrons by linear response in r²SCAN, without spin–orbit coupling, and then at the isotropic Eliashberg equations, with an assumed μ* of 0.13, the conventional value (arXiv:cond-mat/9604124), which we take at the phonons' root mean square energy", "program": "dft", "known_error": "In our tests on 39 superconductors it gave 0.3 to 5.5 times the measured transition temperature, and typically 1.3 times, on 20 its λ was typically 1.5 times the value inferred from experiment, and a few metals that hardly superconduct, or don't, got transitions of up to 12 K."}, "notes": ["Spin fluctuations are left out, and if they are strong here they would lower the transition, or remove it.", "The remaining notes are on the crystal's structure and ground state.", "r²SCAN puts the magnetic metals Cr, Fe and Co too low in energy beside many of their compounds, so one that has been made can seem unstable, most of all where that element is among its competing phases.", "r²SCAN can give a metal moments that are too large, or that the real one lacks, and can choose the wrong order."], "caution": "Some of these results are doubtful; see the notes after them.", "structure": {"cell": {"a": 3.201, "b": 10.823, "c": 9.206}, "sites": [["Zr", "4c", 0, 0.083, 0.25], ["Zr", "8f", 0, 0.3666, 0.0557], ["Co", "4c", 0, 0.7746, 0.25]], "relaxed_in": "r²SCAN", "starting_structure": "a measured one from the Crystallography Open Database"}, "values": {"electron_phonon_coupling_lambda": null, "superconducting_temperature_K": null}, "ground_state": {"method": "r²SCAN", "program": "dft", "energy_above_hull_meV_per_atom": 24, "magnetic_order": "antiferromagnetic"}, "notes_on_the_results": {"notes": ["No value is given. The ground state has moments, which a run in PBEsol didn't keep, and this calculation is of the crystal without them.", "The run's numbers follow all the same. They may be far off.", "The DFT code relaxed the crystal again in r²SCAN, where its volume is 0.7% smaller and its cell's proportions change by 3%. Linear response gave its harmonic phonons and their coupling to the electrons, on a mesh that stands for a supercell 13 Å wide. The electrons' smearing of 0.4 eV, with which the phonons were calculated, can hide a weak charge-density wave. For the sums over the Fermi surface, the phonons and their coupling were interpolated onto a much denser mesh.", "Coupling: λ = 1.21, with 1.32 states per eV per atom at r²SCAN's Fermi level. The density of states is averaged over much less than 0.1 eV, and a mean over that range differs from it. The phonons that couple have a logarithmic mean of 13.9 meV and a root mean square of 15.6 meV, so λ⟨ω²⟩ = 294 meV². That product goes inversely as the mass of the atoms that move, so it weighs light atoms most, and compares the strength of scattering only between crystals of like masses. The highest phonon is 27.0 meV.", "Phonons under 14.6 meV give half of λ. By wavevector, the 47% of the zone that couples most strongly gives half. The three lowest of the 24 branches give 25%. By the atoms that move, Zr gives 0.93 and Co gives 0.28.", "Transition: the isotropic Eliashberg equations give 13.2 K with an assumed repulsion of μ* = 0.13 at the phonons' root mean square energy, 15.3 K with 0.10 and 11.2 K with 0.16. McMillan's formula gives 12.9 K, and Allen and Dynes's 13.8 K.", "The anisotropic equations, which let the gap vary over the Fermi surface as it can in a clean crystal, and follow the density of states away from the Fermi level, give 14.1 K. At a quarter of that temperature, the middle 90% of the states at the Fermi level have gaps of 1.86 to 2.90 meV, a spread of 43% of their mean.", "The coupling makes the electrons 1 + λ = 2.21 times as heavy, and with that their heat capacity over the temperature is γ = 27.54 mJ/(mol K²) per formula unit. The bands alone give a plasma energy of E = 2.9 eV and a Fermi speed of v = 0.22 × 10⁶ m/s, in the mean over directions. Without defects, the London penetration depth is then ħc√(1 + λ)/E = 101 nm. Mitrović's fit gives a superconducting gap of Δ = 2.31 meV for the isotropic transition, and so a coherence length of ħv/(πΔ(1 + λ)) = 9.04 nm.", "With an eighth of the points on the mesh for the Fermi surface, λ comes out 1% higher, and the transition 0.3 K higher. The full mesh's density of states is within 3% of the converged one. The phonons' own mesh wasn't refined. At q = (0, 0, 0.5), q = (0, 1, 0.5) and q = (0.5, 0.5, 0) in the reciprocal axes of the cell that is given, where a distortion would double the primitive cell, the phonons are merely interpolated, so an instability there could be missed.", "The remaining notes are on the crystal's structure and ground state.", "Learned potentials relaxed some other structures of this formula and put them higher, and DFT didn't calculate them, so one may still be lower."]}, "run_times": {"this_property": ["r²SCAN single point, 2 runs (8 atoms): 9 s (80 k-points) and 25 s (600 k-points) on 4 vCPUs (Intel Xeon).", "r²SCAN relaxation (8 atoms, 288 k-points, 7 steps): 14 s on 16 vCPUs (AMD EPYC).", "r²SCAN DFPT electron–phonon coupling with its ground state, Boltzmann resistivity and Eliashberg equations (8 atoms, 96 k-points, 12-point q-mesh, 2,592-point fine k- and q-mesh): 63 min on 60 vCPUs (Intel Xeon).", "Together these used 63 vCPU-hours."]}}